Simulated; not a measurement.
{"formula": "Sc5CoPt4", "space_group": "P4/mmm", "property": "plasma frequency and Fermi velocity", "method": {"name": "r²SCAN", "program": "The DFT code and BoltzTraP2 26.3.1", "known_error": "In our tests on 28 metals, its plasma frequencies missed the measured ones by 13% in the median and were mostly too high, most of all in the magnets Fe and FeSn, at 1.7 and 2.6 times the measured."}, "notes": ["BoltzTraP2 interpolated the bands from 2880 irreducible k-points. The sums over the Fermi surface are at 300 K, without spin–orbit coupling. The plasma frequency is Drude's, unscreened. All electrons are taken to have one mean free path λ, which isn't calculated. Correlations that make electrons heavier are left out.", "These are the figures of the magnetic order that is given, and can change much with that order.", "The remaining notes are on the crystal's structure and ground state.", "r²SCAN puts the magnetic metals Cr, Fe and Co too low in energy beside many of their compounds, so one that has been made can seem unstable, most of all where that element is among its competing phases.", "r²SCAN can give a metal moments that are too large, or that the real one lacks, and can choose the wrong order."], "structure": {"cell": {"a": 3.285, "c": 16.061}, "sites": [["Sc", "1a", 0, 0, 0], ["Sc", "2g", 0, 0, 0.2031], ["Sc", "2g", 0, 0, 0.4052], ["Co", "1d", 0.5, 0.5, 0.5], ["Pt", "2h", 0.5, 0.5, 0.1012], ["Pt", "2h", 0.5, 0.5, 0.3023]], "relaxed_in": "r²SCAN", "starting_structure": "a calculated one from the Alexandria database"}, "values": {"plasma_frequency_eV": 5.32, "rms_fermi_velocity_1e5_m_per_s": 6.0, "resistivity_times_mean_free_path_1e-16_ohm_m2": 11.9, "lowest_plasma_frequency_eV": 1.99, "highest_plasma_frequency_eV": 6.36, "resistivity_times_mean_free_path_along_best_axis_1e-16_ohm_m2": 8.65, "resistivity_times_mean_free_path_along_worst_axis_1e-16_ohm_m2": 46.4}, "ground_state": {"method": "r²SCAN", "program": "dft", "energy_above_hull_meV_per_atom": 18, "magnetic_order": "antiferromagnetic"}, "notes_on_the_results": {"notes": ["The plasma frequency is 6.36 eV in the ab plane and 1.99 along c, with a root mean square of 5.32. On their own k-mesh, these sums have 0.52 states per eV and atom at the Fermi level.", "The resistivity times λ is 8.65 × 10⁻¹⁶ Ω m² in the ab plane and 46.4 along c, with a harmonic mean of 11.9."]}, "run_times": {"this_property": ["r²SCAN single point with band energies, 29 runs (20 atoms, 242 k-points, spin-polarised): from 35 s (bands at 36 k-points) to 2.5 min (bands at 288 k-points) on 16 vCPUs (AMD EPYC), summing to 48 min.", "BoltzTraP2, band interpolation and Boltzmann transport, 6 runs (20 atoms, 38 bands): from 11 s (36 irreducible k-points) to 2.0 min (2,880 irreducible k-points) on 4 vCPUs (AMD EPYC), summing to 3.5 min.", "Together these used 13 vCPU-hours."]}}